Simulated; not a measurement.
{"formula": "EuB6", "space_group": "Pm-3m", "property": "the elastic constants, and the bulk, shear and Young's moduli", "method": {"name": "small strains, starting from the crystal as relaxed in vdW-DF-cx", "program": "VASP 6.6.1", "run_in": "vdW-DF-cx", "as_run": ["VASP strained the relaxed crystal, in vdW-DF-cx."], "in_general": "The cell is strained slightly along each independent direction, its atoms are relaxed, and the elastic constants are read from the stresses, in the ground state's own method and magnetic order. The moduli are Hill's means for a dense polycrystal at 0 K. They say how a perfect crystal gives at first, and nothing of when it yields or breaks. Our DFT code, VASP or ABINIT gives the forces and stresses, and our own scripts fit the constants to them. Outside our DFT code they also relax the atoms, and they correct VASP's stress for its cutoff."}, "notes": ["VASP strained the relaxed crystal, in vdW-DF-cx."], "caution": "Some of these results are doubtful; see the notes after them.", "values": {"bulk_modulus_in_GPa": 156, "shear_modulus_in_GPa": 105, "Young's_modulus_in_GPa": 256}, "structure": {"cell": {"a": 4.144}, "sites": [["Eu", "1a", 0, 0, 0], ["B", "6f", 0.2002, 0.5, 0.5]], "relaxed_in": "vdW-DF-cx", "starting_structure": "a measured one from the Crystallography Open Database"}, "notes_on_the_results": {"notes": ["Elastic constants in GPa (atoms relaxed under strains of about 2%): C₁₁ = 442, C₁₂ = 12.4, C₄₄ = 61.7.", "A polycrystal, by Hill's mean: bulk modulus 156 GPa, shear modulus 105 GPa, Young's modulus 256 GPa, Poisson's ratio 0.23. The crystal is so anisotropic that the mean is only a rough guide, since Reuss's and Voigt's bounds put the shear modulus between 86.3 and 123 GPa."]}, "run_times": {"this_calculation": ["The learned potential PET-OMat, finite-difference Hessian to precondition DFT's relaxation, 3 runs (7 atoms): 11 to 12 s each on 4 vCPUs (AMD EPYC), summing to 35 s.", "VASP, vdW-DF-cx relaxation in a fixed cell for the elastic constants, 3 runs (7 atoms, 16×16×16 k-mesh, spin-polarised): from 2.3 min (2 steps) to 14 min (3 steps) on 16 vCPUs (AMD EPYC), summing to 27 min.", "Together these used 7.1 vCPU-hours."]}}